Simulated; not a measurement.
{"formula": "C30H26Co3O16", "space_group": "P-1", "property": "one free layer's structure and bands, and the energy to peel it off the crystal", "method": {"name": "r²SCAN+rVV10, with HSE06 for the gap that is marked so", "program": "dft", "known_error": "Layers with moments or a Hubbard U are all but untested against measurement, and in our tests of r²SCAN+rVV10 on others its exfoliation energies lay within the wide scatter of measurements for three crystals and 35% under the one measurement for a fourth, the gaps of 11 monolayers were on average a fifth narrower than tunnelling spectra give on a substrate (which itself narrows them), and the ionisation energies of three dichalcogenides were within 0.15 eV of the usual values on a substrate, so that with the narrow gaps their affinities came out 0.4 to 0.6 eV too large, while wide-gap BN's ionisation energy was 1.5 eV too small. Those tests were all without HSE06."}, "notes": ["Here k is in the reciprocal vectors of the layer's cell.", "The layer's values leave out spin–orbit coupling.", "The free layer keeps the order of spins that it has within the crystal, and no other was tried.", "The shortest contact between the crystal's layers is H–H.", "The layer was relaxed with about 14 Å of vacuum between its images, keeping its symmetry, and wasn't tested for distortions or unstable vibrations. Its cell is converged to about 0.3% by its stress, with any steps made between relaxations in fixed cells.", "The space group and the ground state are the bulk crystal's, as are the sizes of the errors in the later notes, though their warnings about the method hold for the layer too.", "The remaining notes are on the crystal's structure and ground state.", "Without a U, the gap in r²SCAN+rVV10 of a compound with moments on an open d shell can be several times too narrow.", "r²SCAN+rVV10 can choose the wrong magnetic order, or give one to a crystal that really has none."], "caution": "Some of these results are doubtful; see the notes after them.", "values": {"exfoliation_energy_meV_per_Å2": 14.8, "exfoliation_energy_meV_per_atom": 13, "layer_band_gap_eV": 1.2, "layer_gap_is_direct": null, "layer_least_direct_gap_within_one_spin_eV": 1.21, "layer_least_direct_gap_at": "k = (0.5, 0)", "layer_band_gap_hse06_eV": 2.96, "layer_ionisation_energy_eV": 3.73, "layer_electron_affinity_eV": 2.53, "layer_magnetic_order": "ferrimagnetic", "layer_net_moment_μB_per_formula_unit": 3.0, "layer_thickness_between_outermost_nuclei_Å": 15.35, "layer_strain_when_freed_percent": {"least": -0.3, "greatest": 1.2}, "layer_spacing_in_the_crystal_Å": 11.46, "shortest_contact_between_layers_Å": 2.35}, "structure": {"free_layer": {"layer_group_in_its_standard_setting": "p-1", "cell": {"a": 6.551, "b": 10.127, "gamma": 93.13}, "columns": ["element", "x", "y", "height_Å", "moment_within_its_sphere_μB"], "atoms": [["Co", 0.5209, 0.8839, -0.895, -2.56], ["Co", 0.0, 0.0, 0.0, 2.56], ["Co", 0.4791, 0.1161, 0.895, -2.56], ["H", 0.1119, 0.1305, -7.676, 0.0], ["H", 0.8089, 0.9769, -7.314, 0.0], ["H", 0.2786, 0.246, -5.756, 0.0], ["H", 0.6771, 0.9384, -5.0, 0.0], ["H", 0.8102, 0.3318, -3.742, 0.0], ["H", 0.3331, 0.8929, -3.076, 0.0], ["H", 0.6775, 0.5387, -2.834, 0.0], ["H", 0.1917, 0.8167, -2.024, 0.0], ["H", 0.3655, 0.4068, -1.508, 0.0], ["H", 0.5401, 0.2309, -1.483, 0.0], ["H", 0.3014, 0.0787, -1.33, 0.0], ["H", 0.7534, 0.197, -0.943, 0.0], ["H", 0.2377, 0.6157, -0.69, 0.0], ["H", 0.7622, 0.3843, 0.69, 0.0], ["H", 0.2466, 0.803, 0.943, 0.0], ["H", 0.6986, 0.9213, 1.33, 0.0], ["H", 0.46, 0.7691, 1.483, 0.0], ["H", 0.6344, 0.5933, 1.508, 0.0], ["H", 0.8083, 0.1833, 2.024, 0.0], ["H", 0.3225, 0.4613, 2.834, 0.0], ["H", 0.6669, 0.1071, 3.076, 0.0], ["H", 0.1898, 0.6682, 3.742, 0.0], ["H", 0.3229, 0.0616, 5.0, 0.0], ["H", 0.7214, 0.754, 5.756, 0.0], ["H", 0.191, 0.0231, 7.314, 0.0], ["H", 0.8881, 0.8695, 7.676, 0.0], ["C", 0.052, 0.1139, -6.677, 0.0], ["C", 0.8819, 0.0278, -6.474, 0.0], ["C", 0.1462, 0.1788, -5.6, 0.0], ["C", 0.8073, 0.0063, -5.191, 0.0], ["C", 0.0709, 0.1585, -4.309, 0.0], ["C", 0.9009, 0.0709, -4.103, 0.0], ["C", 0.1809, 0.2329, -3.199, 0.0], ["C", 0.9033, 0.3936, -3.068, 0.0], ["C", 0.8258, 0.043, -2.718, 0.0], ["C", 0.0974, 0.3554, -2.689, 0.0], ["C", 0.8288, 0.5091, -2.571, 0.0], ["C", 0.2163, 0.436, -1.819, 0.0], ["C", 0.95, 0.5903, -1.726, 0.0], ["C", 0.1444, 0.5534, -1.355, 0.0], ["C", 0.8689, 0.7166, -1.226, 0.0], ["C", 0.1311, 0.2834, 1.226, 0.0], ["C", 0.8556, 0.4466, 1.355, 0.0], ["C", 0.05, 0.4097, 1.726, 0.0], ["C", 0.7837, 0.564, 1.819, 0.0], ["C", 0.1712, 0.4909, 2.571, 0.0], ["C", 0.9025, 0.6446, 2.689, 0.0], ["C", 0.1742, 0.957, 2.718, 0.0], ["C", 0.0967, 0.6064, 3.068, 0.0], ["C", 0.8191, 0.7671, 3.199, 0.0], ["C", 0.0991, 0.9291, 4.103, 0.0], ["C", 0.9291, 0.8415, 4.309, 0.0], ["C", 0.1927, 0.9937, 5.191, 0.0], ["C", 0.8538, 0.8212, 5.6, 0.0], ["C", 0.1181, 0.9722, 6.474, 0.0], ["C", 0.948, 0.8861, 6.677, 0.0], ["O", 0.3504, 0.197, -2.861, 0.0], ["O", 0.663, 0.975, -2.559, -0.03], ["O", 0.3254, 0.8176, -2.484, -0.02], ["O", 0.9381, 0.0928, -1.782, 0.02], ["O", 0.679, 0.7216, -1.155, -0.04], ["O", 0.9986, 0.8103, -0.924, 0.03], ["O", 0.6243, 0.233, -0.68, -0.02], ["O", 0.3033, 0.0229, -0.543, -0.03], ["O", 0.6967, 0.9771, 0.543, -0.03], ["O", 0.3757, 0.767, 0.68, -0.02], ["O", 0.0014, 0.1897, 0.924, 0.03], ["O", 0.321, 0.2784, 1.155, -0.04], ["O", 0.0619, 0.9072, 1.782, 0.02], ["O", 0.6746, 0.1824, 2.484, -0.02], ["O", 0.337, 0.025, 2.559, -0.03], ["O", 0.6496, 0.803, 2.861, 0.0]], "relaxed_in": "r²SCAN+rVV10"}, "bulk_crystal": {"cell": {"a": 6.53, "b": 10.073, "c": 12.24, "alpha": 74.55, "beta": 75.76, "gamma": 86.04}, "sites": [["Co", "1a", 0, 0, 0], ["Co", "2i", 0.4833, 0.0905, 0.0814], ["H", "2i", 0.1144, 0.6275, 0.4929], ["H", "2i", 0.1055, 0.1267, 0.1756], ["H", "2i", 0.1131, 0.2973, 0.3394], ["H", "2i", 0.2003, 0.3669, 0.0553], ["H", "2i", 0.2022, 0.0201, 0.27], ["H", "2i", 0.2562, 0.8834, 0.1136], ["H", "2i", 0.3073, 0.5543, 0.1228], ["H", "2i", 0.2778, 0.2212, 0.92], ["H", "2i", 0.3225, 0.4283, 0.6669], ["H", "2i", 0.4322, 0.6095, 0.7428], ["H", "2i", 0.4298, 0.1567, 0.3628], ["H", "2i", 0.5088, 0.2744, 0.875], ["H", "2i", 0.5111, 0.0787, 0.5599], ["C", "2i", 0.0005, 0.5755, 0.2332], ["C", "2i", 0.0233, 0.3083, 0.5179], ["C", "2i", 0.0738, 0.6831, 0.2763], ["C", "2i", 0.0699, 0.2666, 0.6273], ["C", "2i", 0.0859, 0.4123, 0.1154], ["C", "2i", 0.1227, 0.6343, 0.8467], ["C", "2i", 0.1459, 0.5177, 0.1536], ["C", "2i", 0.1517, 0.2675, 0.4237], ["C", "2i", 0.1887, 0.7482, 0.8882], ["C", "2i", 0.2081, 0.4722, 0.7285], ["C", "2i", 0.2443, 0.1804, 0.6423], ["C", "2i", 0.2701, 0.5744, 0.77], ["C", "2i", 0.2759, 0.118, 0.7618], ["C", "2i", 0.3304, 0.1871, 0.4373], ["C", "2i", 0.3759, 0.1439, 0.5463], ["O", "2i", 0.046, 0.8329, 0.9189], ["O", "2i", 0.1285, 0.1413, 0.8453], ["O", "2i", 0.2198, 0.1114, 0.2179], ["O", "2i", 0.2593, 0.7219, 0.2444], ["O", "2i", 0.2841, 0.9618, 0.046], ["O", "2i", 0.3794, 0.7533, 0.8886], ["O", "2i", 0.3939, 0.2512, 0.9449], ["O", "2i", 0.4367, 0.0464, 0.774]], "relaxed_in": "r²SCAN+rVV10", "starting_structure": "a measured one from the Crystallography Open Database"}}, "ground_state": {"method": "r²SCAN+rVV10", "program": "dft", "energy_above_hull_meV_per_atom": 168, "magnetic_order": "ferrimagnetic", "kind_of_order_is_decided_in_this_method": false}, "notes_on_the_results": {"notes": ["The layer changes its shape when it's freed, with atoms moving by up to 0.5 Å.", "The layer's gap comes out indirect, with its valence top at k = (0.5, −0.5) and its conduction bottom at k = (0.5, 0), but by under 0.1 eV, too little for the method to settle.", "In HSE06, by the DFT code, at the same positions and without spin–orbit coupling, the layer's gap is 2.96 eV. The crystal's gap in HSE06 is 2.94 eV.", "The remaining notes are on the crystal's structure and ground state.", "The magnetic order is undecided, since the lowest states are too close to rank with confidence."]}, "run_times": {"this_property": ["r²SCAN+rVV10 single point, 12 runs (75 atoms, spin-polarised): from 44 s to 1.9 min (both of those: 36 k-points) on 16 vCPUs (AMD EPYC), summing to 14 min.", "r²SCAN+rVV10 relaxation in a fixed cell, 6 runs (75 atoms, spin-polarised): from 1.9 min (12 k-points, cell with vacuum, 9 steps) to 2.6 min (12 k-points, cell with vacuum, 8 steps) on 16 vCPUs (AMD EPYC), summing to 14 min.", "r²SCAN+rVV10 single point with band energies, 2 runs (75 atoms, 12 k-points, spin-polarised, cell with vacuum): 3.1 min (bands at 47 k-points) and 3.3 min (bands at 58 k-points) on 16 vCPUs (AMD EPYC).", "HSE06 single point with band energies, 2 runs (75 atoms, spin-polarised): 2.0 min (12 k-points, bands at 1 k-point) and 2.5 min (4 k-points, bands at 2 k-points, cell with vacuum) on 32 vCPUs (AMD EPYC).", "Together these used 11 vCPU-hours."]}}